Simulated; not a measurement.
{"formula": "Mg4VO5", "space_group": "I4/m", "property": "magnetic ground state among collinear orders", "method": {"name": "r²SCAN+U (U = 1 eV on V)", "program": "dft", "known_error": "On oxides and halides with a U in our tests, it told rightly whether a magnet has a net moment or is an antiferromagnet in 158 of 184, missed measured ordered moments by 0.3 μB on average, and gave an order to 10 of 11 that really have none. Its competing phases and elements may have used one too. Put on one zero, their energies agreed within 0.13 meV per atom in nine of ten, but about one magnetic run in fifty ended in another state."}, "notes": ["The moments are spins alone, and a site's is that within a sphere whose radius is about 0.4 of its atom's shortest bond.", "In our tests on oxides, the gap in r²SCAN with a U missed measured ones by 0.5 eV on average, and was about as often too wide as too narrow."], "caution": "Some of these results are doubtful; see the notes after them.", "structure": {"cell": {"a": 6.692, "c": 4.237}, "sites": [["Mg", "8h", 0.1995, 0.3988, 0], ["V", "2a", 0, 0, 0], ["O", "2b", 0, 0, 0.5], ["O", "8h", 0.1035, 0.6944, 0]], "relaxed_in": "r²SCAN+U (U = 1 eV on V)", "starting_structure": "a calculated one from the Alexandria database"}, "values": {"magnetic_order": "antiferromagnetic", "kind_of_order_is_decided_in_this_method": true, "net_moment_μB_per_formula_unit": 0.0, "site_moments_μB": {"V": [2.2, -2.2]}, "list_of_orders": [{"order": "the ground state's order (spins opposed in all of the V–V pairs at 4.25 Å, half at 5.18 Å and all at 6.69 Å)", "energy_meV_per_magnetic_atom": -40}, {"order": "spins opposed in all of the V–V pairs at 4.25 Å, half at 5.18 Å and half at 6.69 Å", "energy_meV_per_magnetic_atom": -40}, {"order": "spins opposed in all of the V–V pairs at 4.25 Å, half at 5.18 Å and none at 6.69 Å", "energy_meV_per_magnetic_atom": -40}, {"order": "spins opposed in none of the V–V pairs at 4.25 Å, all at 5.18 Å and none at 6.69 Å", "energy_meV_per_magnetic_atom": -3.9}, {"order": "parallel spins", "energy_meV_per_magnetic_atom": 0}]}, "ground_state": {"method": "r²SCAN+U", "program": "dft", "energy_above_hull_meV_per_atom": 12}, "notes_on_the_results": {"notes": ["By their coarse meshes of k-points, the list's energies can be several meV off.", "The lowest calculated mixture of competing phases rests on the fitted energy of V, with which that metal's compounds are usually off by 0.1 eV for each of its atoms, and seldom by over 0.3. Alloys and other metal-rich compounds of V are left out in r²SCAN+U, and one of them might lower the mixture.", "Spins are opposed in all of the V–V pairs at 4.24 Å and in half at 5.18 Å. The spins form (111) layers 1.6 Å apart, two up and two down. The pairs that O bridges at over 140° are V–O–V at 4.24 Å (180°), all opposed.", "This is the lowest state found from seven collinear starts. The list's distances and energies, per V, are from rougher runs with fewer k-points, on the structure relaxed from parallel spins. With the two compared states relaxed and with the full k-points, this state lies 41 meV per V below parallel spins. The list leaves out further states, from −2.1 up.", "By our own fit to the orders' energies, the couplings compete. So a non-collinear order, which this search leaves out, may be lower."]}}